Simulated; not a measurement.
{"formula": "KSc3Cr2O8(OH)6", "space_group": "R-3m", "property": "effective masses", "method": {"name": "r²SCAN without spin–orbit coupling or phonons, as the bare bands' conductivity masses, averaged over each edge's carriers at 300 K", "program": "The DFT code and BoltzTraP2 26.3.1"}, "notes": ["A carrier's mass is the harmonic mean over directions.", "The distance to the next band is the least at one k-point, among the states within 0.1 eV of the edge.", "Coordinates of k are in the reciprocal axes of the conventional cell.", "The remaining notes are on the crystal's structure and ground state.", "In a chromate or an alkali metal's vanadate, the gap in r²SCAN can be too wide, as four were by 15 to 23% in our tests."], "caution": "Some of these results are doubtful; see the notes after them.", "values": {"electron_mass_mₑ": 12, "electron_masses_by_direction_mₑ": {"in the ab plane": 12, "along c": 11}, "electron_density_of_states_mass_mₑ": 20, "effective_density_of_conduction_states_at_300_K_per_cm3": 2.2e+21, "conduction_bottom_at": "zone-boundary point k = (0, 0, 1.5)", "distance_to_the_next_conduction_band_eV": 0.0, "hole_mass_mₑ": 2.6, "hole_masses_by_direction_mₑ": {"in the ab plane": 1.9, "along c": 11}, "hole_density_of_states_mass_mₑ": 6.9, "effective_density_of_valence_states_at_300_K_per_cm3": 4.6e+20, "valence_top_at": "zone-boundary point k = (0.5, 0, 0.5)", "distance_to_the_next_valence_band_eV": 0.09}, "structure": {"cell": {"a": 7.752, "c": 17.511}, "sites": [["K", "3a", 0, 0, 0], ["Sc", "9d", 0.5, 0, 0.5], ["Cr", "6c", 0, 0, 0.3151], ["O", "6c", 0, 0, 0.4075], ["O", "18h", 0.1148, 0.8852, 0.7183], ["O", "18h", 0.127, 0.873, 0.1364], ["H", "18h", 0.1391, 0.8609, 0.5511]], "relaxed_in": "r²SCAN", "starting_structure": "a calculated one from the Open Quantum Materials Database"}, "ground_state": {"method": "r²SCAN", "program": "dft", "energy_above_hull_meV_per_atom": 0, "magnetic_order": "none"}, "notes_on_the_results": {"notes": ["Two bands meet at the conduction bottom, to within 5 meV."], "on_the_method": {"known_error": "We have no test on bands as narrow as its electrons', whose masses depend strongly on the functional, and whose real carriers often hop as small polarons, while in our tests the holes' masses of nine semiconductors were 13% off HSE06's."}}, "run_times": {"this_property": ["r²SCAN single point with band energies, 4 runs (26 atoms, 3×3×3 k-mesh): from 10 s (bands at 31 k-points) to 26 s (bands at 320 k-points) on 16 vCPUs, summing to 61 s.", "r²SCAN single point with band energies, 2 runs (26 atoms, 3×3×3 k-mesh): 9 s (bands at 1 k-point) and 15 s (bands at 20 k-points) on 4 vCPUs (Intel Xeon).", "BoltzTraP2, band interpolation and Boltzmann transport (26 atoms, 12 bands, 180 irreducible k-points): 9 s on 4 vCPUs (AMD EPYC).", "Together these used 18 vCPU-minutes."]}}